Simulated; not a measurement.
{"material": "amorphous SiO₂/largely crystalline HfO₂ with an oxide layer of 75% Ho and 25% Nb", "family": "dipole layers between amorphous silica and largely crystalline hafnia", "design": {"dopant": "Nb", "codopant": "Ho", "share": 75}, "added_cations_1e14_per_cm2": {"Ho": 5.44, "Nb": 1.81}, "method": "Learned potentials made this structure. NEP89 quenched the two films, and PET-MAD relaxed them, and then, with every mass set to 25 u, melted the middle of the stack at 5000 K, held it at 3200 K for 4.5 ps, cooled it to 1400 K in 9 ps and then to 100 K, and relaxed it. r²SCAN in our DFT code at 500 eV (PAW, Γ point, dipole correction) then relaxed it for up to 12 steps, towards 0.12 eV/Å. Atoms tagged 0 stayed where the potentials put them, and those tagged 2 moved as one body. The undoped stacks' and crystalline oxides' values were calculated beforehand in our DFT code, with the same PAW files. A threshold shift is the vacuum step of a blank, which is the same stack with a layer of HfO₂, less this stack's. The learned potential is poor for open 4f shells, so it melted Y in place of Ho, and only the DFT relaxation tells the two apart. There Ho is trivalent, with its 4f electrons held in the core, so their levels are left out of the gap.", "check_against_measurements": "This method missed its check: for six elements, differences between mean shifts were 0.32 V off, where 0.25 was allowed and predicting no change gives 0.44. That supports a large change's direction, and not its size. The other quantities are unchecked. No measured shift was compared for Ho. No measured shift was compared for Nb.", "limits": "There is no silicon channel, gate metal or fixed charge, and the layer was put at the interface by hand. The potentials have no explicit long-range electrostatics. PET-MAD's energies favour large dipoles more than r²SCAN's do, so it probably exaggerates differences between layers. The slab's free faces can set its gap. The melt's height is fixed by an assumed volume for each oxide, which the added thickness mostly repeats.", "note": "This is one small glass. Its step scatters from glass to glass by 0.6 to 1.2 V, depending on the layer, so only the mean of many is a prediction. A state's shares are as our DFT code divides it among the atoms, and another division would give other shares.", "caution": "Some of these results are doubtful; see the notes after them.", "zero_of_the_shifts": "The blank only adds HfO₂ to HfO₂, which should shift nothing, yet its vacuum step lies 0.26 ± 0.05 V from that of the stack with no layer, for an unknown cause. So the zero of these shifts is unsure by about that much, and those from the blank were mostly more negative than the measured ones.", "threshold_shift_of_all_cells_V": {"mean": -0.393, "standard_error": 0.077, "cells": 127, "mean_from_the_stack_with_no_layer": -0.137}, "r2SCAN": {"vacuum_step_hafnia_less_silica_eV": -0.462, "slab_gap_eV": 3.286, "highest_filled_state_shares": {"O": 0.94, "Si": 0.0, "Hf": 0.03, "Nb": 0.0, "Ho": 0.02}, "lowest_empty_state_shares": {"O": 0.35, "Si": 0.0, "Hf": 0.04, "Nb": 0.58, "Ho": 0.03}, "threshold_shift_V": -1.109, "largest_force_left_eV_per_angstrom": 1.384, "dopants": {"Ho": {"effective_coordination_number": 5.6, "oxygen_bond_angstrom": 2.264, "share_of_its_oxygens_on_Si": 0.67, "share_of_its_oxygens_on_Hf": 0.42}, "Nb": {"effective_coordination_number": 4.89, "oxygen_bond_angstrom": 1.95, "share_of_its_oxygens_on_Si": 0.0, "share_of_its_oxygens_on_Hf": 0.82}}, "Si_O_Si_bridges": 41, "oxygens_on_one_Si": 15, "O_O_bonds": 0}, "structure_from_the_learned_potentials": {"cell_angstrom": [10.5, 10.5, 29.0], "elements": "O Si Si O O Si Si O O Si O O O O O O Si Si O O O O O Si O O O O O Si O O Si Si Si O O O O O Si O Si O O Si O Si O O O O O O Si Si Si O Si O Si O O O O O Si Si Si O O O O O O O Hf O O Hf Hf O Hf O Hf O O Hf O O O Hf O O Hf O Hf O O Hf O O O O Hf O O O Hf Hf O O O Hf O Hf O Hf O O O Hf O Hf O Hf O O O Hf O O Hf O O Hf O Hf O O O Hf O O O O Nb Ho O Ho O O Ho Ho O Ho Nb O O O O O Ho O O O", "tags": "0111011010010010000011001111000001011000110100110100011000110100110110001221211212112121121222211112112222122112222121112112211212111221221121221111111111111111111111", "positions_angstrom": [[3.617, 1.126, 7.21], [10.261, 2.066, 11.579], [6.628, 0.067, 11.081], [7.559, 0.53, 9.813], [2.63, 7.328, 5.383], [8.228, 4.503, 11.823], [2.778, 1.883, 11.386], [6.095, 4.151, 5.62], [6.661, 4.033, 12.102], [1.507, 3.139, 6.006], [9.418, 0.23, 5.837], [1.94, 7.982, 10.0], [2.141, 4.634, 5.767], [0.182, 6.115, 5.829], [6.068, 2.838, 9.957], [10.441, 2.784, 5.674], [6.279, 2.517, 5.81], [1.749, 6.162, 6.159], [7.219, 9.412, 6.689], [8.988, 1.961, 7.76], [1.146, 8.74, 12.292], [9.901, 0.835, 12.557], [2.459, 2.173, 5.109], [8.832, 9.543, 6.79], [1.308, 2.615, 11.676], [4.991, 7.346, 11.17], [8.456, 5.82, 12.693], [9.734, 7.431, 10.668], [9.32, 8.074, 6.393], [2.61, 7.685, 8.479], [4.846, 8.746, 6.15], [6.202, 2.205, 7.409], [6.778, 5.261, 6.611], [7.61, 5.362, 15.423], [9.443, 6.507, 6.765], [9.947, 1.572, 10.072], [6.515, 1.467, 12.078], [1.699, 2.822, 7.601], [9.465, 6.393, 8.396], [7.808, 2.2, 5.358], [6.298, 0.004, 16.119], [7.117, 6.751, 10.054], [3.26, 8.761, 5.926], [7.397, 9.585, 12.128], [5.09, 1.649, 5.094], [9.194, 1.832, 6.135], [2.854, 1.67, 9.751], [0.775, 7.485, 11.296], [9.324, 9.931, 8.288], [8.702, 4.832, 10.302], [3.969, 6.852, 8.792], [2.619, 8.9, 7.404], [6.53, 4.688, 8.11], [6.268, 1.48, 15.432], [5.742, 2.812, 11.528], [3.077, 2.262, 8.237], [6.088, 8.315, 7.056], [6.265, 6.781, 6.566], [8.747, 6.401, 9.843], [4.888, 9.774, 16.376], [3.602, 1.123, 5.579], [4.135, 2.778, 11.789], [8.343, 5.433, 6.266], [1.749, 6.509, 7.767], [5.122, 10.16, 10.781], [8.773, 4.298, 14.971], [5.746, 3.326, 8.487], [8.935, 0.874, 9.002], [5.464, 7.196, 9.659], [5.972, 8.356, 8.689], [3.092, 10.142, 5.076], [4.138, 3.494, 8.337], [5.585, 1.352, 18.287], [0.324, 7.925, 21.9], [0.373, 9.676, 23.855], [9.649, 1.15, 15.226], [1.739, 9.675, 22.38], [9.552, 4.168, 18.4], [7.031, 7.562, 18.298], [6.988, 2.668, 22.399], [9.937, 2.77, 16.392], [5.576, 0.923, 21.91], [5.868, 3.031, 16.854], [3.786, 2.314, 16.595], [9.579, 4.419, 23.491], [7.165, 6.814, 14.758], [8.431, 9.672, 23.92], [0.437, 4.563, 19.719], [2.802, 0.895, 18.922], [8.099, 4.418, 22.112], [6.271, 4.479, 15.598], [6.987, 6.169, 22.398], [3.174, 9.673, 23.915], [8.433, 6.172, 23.92], [1.738, 2.674, 22.378], [6.704, 9.903, 20.21], [3.202, 6.034, 18.155], [4.492, 6.28, 19.6], [7.905, 2.36, 17.297], [6.991, 9.67, 22.394], [2.123, 9.081, 15.374], [3.944, 6.748, 16.454], [5.617, 2.668, 23.871], [5.572, 4.418, 21.912], [1.737, 6.175, 22.38], [2.854, 7.925, 22.096], [4.32, 4.231, 17.962], [8.102, 7.92, 22.107], [9.578, 7.921, 23.49], [5.43, 4.289, 19.83], [6.859, 6.03, 20.347], [5.573, 7.914, 21.912], [8.432, 2.668, 23.924], [9.58, 0.922, 23.489], [5.618, 6.166, 23.871], [7.612, 1.162, 18.885], [0.322, 4.423, 21.899], [0.789, 0.935, 19.607], [6.709, 4.364, 18.309], [0.782, 6.359, 15.531], [0.375, 2.674, 23.856], [4.663, 0.675, 19.908], [9.451, 0.575, 19.174], [4.321, 4.422, 23.493], [5.617, 9.67, 23.861], [3.997, 8.371, 15.406], [9.983, 8.169, 17.802], [2.856, 0.922, 22.094], [1.887, 7.652, 17.997], [4.321, 7.921, 23.493], [4.266, 9.251, 19.581], [8.378, 6.043, 16.716], [0.552, 7.818, 19.623], [2.852, 4.427, 22.096], [0.374, 6.172, 23.857], [5.773, 8.013, 19.792], [0.327, 0.928, 21.898], [4.322, 0.921, 23.491], [4.015, 2.776, 19.924], [1.267, 2.767, 20.288], [8.104, 0.921, 22.104], [8.098, 5.751, 18.687], [3.175, 2.673, 23.907], [3.175, 6.175, 23.912], [1.057, 6.117, 12.066], [2.693, 0.548, 12.303], [2.872, 2.681, 18.101], [3.505, 9.036, 11.71], [6.835, 2.604, 20.287], [8.09, 8.278, 16.466], [10.01, 8.832, 15.185], [7.074, 9.632, 14.921], [6.724, 7.567, 12.757], [0.094, 5.01, 13.835], [4.594, 8.326, 13.542], [7.954, 0.859, 13.876], [0.772, 7.952, 16.318], [1.706, 6.22, 20.179], [0.729, 3.465, 15.121], [9.681, 6.311, 19.855], [1.858, 4.486, 18.228], [9.305, 3.289, 12.211], [0.737, 10.29, 13.915], [1.299, 9.585, 20.243], [0.918, 2.041, 17.71], [7.322, 10.205, 17.352]]}, "structure_after_r2SCAN": {"cell_angstrom": [10.5, 10.5, 29.0], "elements": "O Si Si O O Si Si O O Si O O O O O O Si Si O O O O O Si O O O O O Si O O Si Si Si O O O O O Si O Si O O Si O Si O O O O O O Si Si Si O Si O Si O O O O O Si Si Si O O O O O O O Hf O O Hf Hf O Hf O Hf O O Hf O O O Hf O O Hf O Hf O O Hf O O O O Hf O O O Hf Hf O O O Hf O Hf O Hf O O O Hf O Hf O Hf O O O Hf O O Hf O O Hf O Hf O O O Hf O O O O Nb Ho O Ho O O Ho Ho O Ho Nb O O O O O Ho O O O", "tags": "0111011010010010000011001111000001011000110100110100011000110100110110001221211212112121121222211112112222122112222121112112211212111221221121221111111111111111111111", "positions_angstrom": [[3.617, 1.126, 7.21], [10.362, 1.925, 11.447], [6.594, 0.134, 10.94], [7.553, 0.661, 9.727], [2.63, 7.328, 5.383], [8.319, 4.347, 11.848], [2.823, 1.917, 11.366], [6.095, 4.151, 5.62], [6.72, 4.039, 12.091], [1.507, 3.139, 6.006], [9.418, 0.23, 5.837], [1.937, 8.018, 9.951], [2.141, 4.634, 5.767], [0.182, 6.115, 5.829], [6.057, 2.889, 9.965], [10.441, 2.784, 5.674], [6.279, 2.517, 5.81], [1.749, 6.162, 6.159], [7.219, 9.412, 6.689], [8.988, 1.961, 7.76], [1.292, 8.654, 12.258], [10.107, 0.642, 12.353], [2.459, 2.173, 5.109], [8.832, 9.543, 6.79], [1.335, 2.674, 11.593], [4.977, 7.403, 11.158], [8.789, 5.437, 12.931], [9.756, 7.405, 10.718], [9.32, 8.074, 6.393], [2.61, 7.685, 8.479], [4.846, 8.746, 6.15], [6.202, 2.205, 7.409], [6.778, 5.261, 6.611], [8.205, 5.224, 14.78], [9.443, 6.507, 6.765], [10.104, 1.484, 9.931], [6.509, 1.466, 12.013], [1.699, 2.822, 7.601], [9.465, 6.393, 8.396], [7.808, 2.2, 5.358], [6.508, -0.101, 15.806], [7.128, 6.742, 10.058], [3.26, 8.761, 5.926], [7.459, 9.641, 11.888], [5.09, 1.649, 5.094], [9.194, 1.832, 6.135], [2.882, 1.67, 9.743], [0.847, 7.438, 11.262], [9.324, 9.931, 8.288], [8.759, 4.862, 10.381], [3.969, 6.852, 8.792], [2.619, 8.9, 7.404], [6.53, 4.688, 8.11], [6.621, 1.324, 15.026], [5.763, 2.844, 11.538], [3.077, 2.262, 8.237], [6.088, 8.315, 7.056], [6.265, 6.781, 6.566], [8.762, 6.413, 9.86], [5.061, 9.798, 16.147], [3.602, 1.123, 5.579], [4.15, 2.829, 11.796], [8.343, 5.433, 6.266], [1.749, 6.509, 7.767], [5.094, 10.206, 10.669], [9.428, 3.991, 14.796], [5.746, 3.326, 8.487], [8.963, 0.872, 8.965], [5.471, 7.194, 9.662], [5.972, 8.356, 8.689], [3.092, 10.142, 5.076], [4.138, 3.494, 8.337], [6.057, 1.2, 17.746], [0.856, 7.737, 21.337], [0.905, 9.488, 23.292], [9.802, 0.81, 14.999], [2.271, 9.487, 21.817], [10.079, 3.998, 17.793], [7.418, 7.336, 17.727], [7.52, 2.48, 21.836], [10.324, 2.468, 15.998], [6.108, 0.735, 21.347], [6.397, 2.963, 16.332], [4.252, 2.234, 16.043], [10.111, 4.231, 22.928], [7.41, 6.704, 14.414], [8.963, 9.484, 23.357], [0.941, 4.353, 19.162], [3.315, 0.712, 18.39], [8.631, 4.23, 21.549], [6.902, 4.254, 14.964], [7.519, 5.981, 21.835], [3.706, 9.485, 23.352], [8.965, 5.984, 23.357], [2.27, 2.486, 21.814], [7.228, 9.702, 19.657], [3.657, 5.868, 17.733], [4.98, 6.092, 19.164], [8.332, 2.175, 16.856], [7.523, 9.482, 21.831], [2.155, 9.001, 15.243], [4.508, 6.676, 16.146], [6.149, 2.48, 23.308], [6.104, 4.23, 21.349], [2.269, 5.987, 21.817], [3.386, 7.737, 21.533], [4.84, 4.109, 17.463], [8.634, 7.732, 21.544], [10.11, 7.733, 22.927], [5.99, 4.153, 19.282], [7.413, 5.848, 19.779], [6.105, 7.726, 21.349], [8.964, 2.48, 23.361], [10.112, 0.734, 22.926], [6.15, 5.979, 23.308], [8.104, 0.939, 18.407], [0.854, 4.236, 21.336], [1.302, 0.751, 19.048], [7.258, 4.283, 17.734], [1.26, 6.03, 14.983], [0.907, 2.486, 23.293], [5.132, 0.516, 19.368], [9.973, 0.378, 18.545], [4.853, 4.234, 22.93], [6.149, 9.483, 23.298], [4.038, 8.39, 15.359], [10.25, 7.869, 17.425], [3.388, 0.734, 21.531], [2.22, 7.394, 17.416], [4.853, 7.733, 22.93], [4.755, 9.074, 19.032], [8.99, 5.991, 16.064], [0.998, 7.626, 19.101], [3.384, 4.239, 21.533], [0.906, 5.984, 23.294], [6.237, 7.823, 19.252], [0.859, 0.74, 21.335], [4.854, 0.733, 22.928], [4.545, 2.619, 19.394], [1.793, 2.582, 19.738], [8.636, 0.733, 21.541], [8.653, 5.659, 18.069], [3.707, 2.486, 23.344], [3.707, 5.987, 23.349], [1.192, 6.008, 11.839], [2.708, 0.578, 12.257], [3.399, 2.526, 17.586], [3.459, 9.066, 11.626], [7.372, 2.435, 19.721], [8.315, 8.132, 15.927], [10.191, 8.542, 14.75], [7.092, 9.425, 14.515], [6.566, 7.869, 12.811], [0.633, 4.518, 13.481], [4.55, 8.458, 13.478], [8.163, 0.657, 13.537], [0.882, 7.593, 15.829], [2.212, 6.022, 19.603], [1.172, 2.719, 14.52], [10.178, 6.039, 19.382], [2.353, 4.288, 17.662], [9.248, 2.99, 12.051], [0.972, 10.422, 13.872], [1.793, 9.372, 19.667], [1.455, 1.845, 17.22], [7.671, 10.021, 16.878]]}, "notes_on_the_results": {"known_limit": "Where our DFT code holds a lanthanide's 4f shell in the core, it uses pslibrary's PAW files with an added f projector. That projector was set by agreement with VASP, so a repeat in VASP isn't wholly independent. "}, "run_times": ["melt and quench of 2 cells with the learned potential PET-MAD, 64 runs (166 atoms): 2,017 to 4,886 s each on 4 vCPUs (AMD EPYC, Intel Xeon).", "r²SCAN relaxation in our DFT code, 128 runs (166 atoms): 128 to 1,450 s each on 16 vCPUs (AMD EPYC, Intel Xeon).", "HSE06 single point in our DFT code, 4 runs (166 atoms): 413 to 630 s each on 16 vCPUs (AMD EPYC)."]}